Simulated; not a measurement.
{"material": "amorphous La₀.₉Si₀.₁O₁.₅₅ on GaN", "family": "amorphous insulators on GaN and silicon carbide", "design": {"channel": "GaN", "host": "La", "guest": "Si", "share": 0.1, "nitrogen": 0}, "what": "one periodic stack of partly crystallised La₀.₉Si₀.₁O₁.₅₅ and GaN(0001), with two interfaces", "formula": "Ga120La34H18N120O68Si4", "method": "Quenched from the melt with the learned potential PET-MAD, and partly relaxed in r²SCAN with the channel's inner planes held. The barriers use this stack's line-up, HSE06 edges for the channel, and dielectric-dependent PBE0 edges for the vibrating glass. The channel is two mirrored halves, whose backs are capped with hydrogen and face each other across a gap.", "check_against_measurements": {"summary": "Barriers for holes were compared with 18 photoemission values from three groups, mostly of simple oxides on GaN. A change of insulator within one group's values was 0.63 eV off, against 1.03 eV for predicting no change, but among the metal oxides alone it was hardly better than predicting no change. Barriers for electrons failed the same check (1.6 eV off, no better than no change), and oxynitrides, the interface's own dipole and the other properties are unchecked.", "properties": {"barrier for holes": {"bar": "missed, with an error in a change of 0.63 eV, where 0.5 was allowed and predicting no change gives 1.03", "least_change_taken_as_resolved": "0.65 eV"}}, "failed": {"barrier for electrons": "an error in a change of 1.63 eV, against a bar of 0.50 and 1.60 for predicting no change"}}, "known_limit": "Against 12 measured cases on GaN and SiC, ten of this method's conduction edges were within about 0.8 eV, as often high as low. MgO's was about 3 eV too low, and that of an oxide of Al and Ti 1.5 eV too high. So a change in the barrier for electrons between insulators was no better than predicting none.", "caveats": ["By our own rule, a cell is partly crystallised if its cations' strongest Bragg peak is over half a perfect crystal's. Glassy ones have 0.15 to 0.4 of it, and some lie between.", "The hybrid's gaps of these glasses can miss those of real films by about 2 eV either way. Silica's is 9.9 eV against a measured 8.9 (Afanas'ev and Stesmans, 2000), and MgO's barriers on GaN are 2.3 eV for holes and 0.1 for electrons, against a measured 1.2 and 2.8 (Supardan and colleagues, 2019)."], "against_photoemission": "This very pair wasn't compared. In the check's La₂O₃ on GaN, the barrier for holes is 0.97 eV below one group's measured value. This design may miss by another amount.", "quench_ps": 13.8, "partly_crystallised": true, "strongest_bragg_peak_of_the_cations": 0.528, "barriers_ev": {"electrons": 2.009, "holes": 0.278}, "r2scan_gap_at_one_k_point_ev": 2.029, "largest_force_left_ev_angstrom": 0.407, "structure_from_learned_potential": {"lattice_angstrom": [[9.567, 5.524, 0.0], [-9.567, 5.524, 0.0], [0.0, 0.0, 47.126]], "sites_fractional": [["Ga", 0.0018, 0.5075, 0.5971], ["Ga", 0.1697, 0.8323, 0.5839], ["Ga", 0.9867, 0.9774, 0.5951], ["Ga", 0.1747, 0.3336, 0.5976], ["Ga", 0.3359, 0.6678, 0.5951], ["Ga", 0.3298, 0.1662, 0.5863], ["Ga", 0.5051, 0.5068, 0.5959], ["Ga", 0.6611, 0.8357, 0.597], ["Ga", 0.4962, 0.9994, 0.5974], ["Ga", 0.669, 0.3365, 0.5974], ["Ga", 0.8395, 0.6879, 0.5951], ["Ga", 0.8414, 0.1689, 0.5975], ["N", 0.1683, 0.665, 0.5804], ["N", 0.3355, 0.0023, 0.5797], ["N", 0.1559, 0.1557, 0.5829], ["N", 0.3363, 0.5003, 0.5817], ["N", 0.498, 0.8375, 0.5815], ["N", 0.4997, 0.3334, 0.5822], ["N", 0.6683, 0.6735, 0.5815], ["N", 0.8329, 0.9994, 0.5824], ["N", 0.6696, 0.1679, 0.584], ["N", 0.833, 0.5097, 0.584], ["N", 0.0064, 0.833, 0.5771], ["N", 0.0063, 0.3395, 0.5838], ["Ga", 0.1667, 0.6627, 0.5388], ["Ga", 0.3364, 0.0008, 0.5376], ["Ga", 0.1623, 0.1656, 0.5397], ["Ga", 0.3338, 0.4999, 0.5406], ["Ga", 0.5003, 0.8339, 0.5405], ["Ga", 0.5033, 0.3366, 0.5396], ["Ga", 0.6667, 0.6682, 0.5403], ["Ga", 0.8319, 0.9998, 0.5407], ["Ga", 0.6676, 0.1667, 0.5416], ["Ga", 0.8338, 0.5018, 0.5413], ["Ga", 0.9982, 0.8332, 0.537], ["Ga", 0.0005, 0.3338, 0.5415], ["N", 0.0, 0.5, 0.5267], ["N", 0.1667, 0.8333, 0.5267], ["N", 0.0, 0.0, 0.5267], ["N", 0.1667, 0.3333, 0.5267], ["N", 0.3333, 0.6667, 0.5267], ["N", 0.3333, 0.1667, 0.5267], ["N", 0.5, 0.5, 0.5267], ["N", 0.6667, 0.8333, 0.5267], ["N", 0.5, 0.0, 0.5267], ["N", 0.6667, 0.3333, 0.5267], ["N", 0.8333, 0.6667, 0.5267], ["N", 0.8333, 0.1667, 0.5267], ["Ga", 0.0, 0.5, 0.4851], ["Ga", 0.1667, 0.8333, 0.4851], ["Ga", 0.0, 0.0, 0.4851], ["Ga", 0.1667, 0.3333, 0.4851], ["Ga", 0.3333, 0.6667, 0.4851], ["Ga", 0.3333, 0.1667, 0.4851], ["Ga", 0.5, 0.5, 0.4851], ["Ga", 0.6667, 0.8333, 0.4851], ["Ga", 0.5, 0.0, 0.4851], ["Ga", 0.6667, 0.3333, 0.4851], ["Ga", 0.8333, 0.6667, 0.4851], ["Ga", 0.8333, 0.1667, 0.4851], ["N", 0.1667, 0.6667, 0.4716], ["N", 0.3333, 1.0, 0.4716], ["N", 0.1667, 0.1667, 0.4716], ["N", 0.3333, 0.5, 0.4716], ["N", 0.5, 0.8333, 0.4716], ["N", 0.5, 0.3333, 0.4716], ["N", 0.6667, 0.6667, 0.4716], ["N", 0.8333, 1.0, 0.4716], ["N", 0.6667, 0.1667, 0.4716], ["N", 0.8333, 0.5, 0.4716], ["N", 0.0, 0.8333, 0.4716], ["N", 1.0, 0.3333, 0.4716], ["Ga", 0.1667, 0.6667, 0.43], ["Ga", 0.3333, 1.0, 0.43], ["Ga", 0.1667, 0.1667, 0.43], ["Ga", 0.3333, 0.5, 0.43], ["Ga", 0.5, 0.8333, 0.43], ["Ga", 0.5, 0.3333, 0.43], ["Ga", 0.6667, 0.6667, 0.43], ["Ga", 0.8333, 1.0, 0.43], ["Ga", 0.6667, 0.1667, 0.43], ["Ga", 0.8333, 0.5, 0.43], ["Ga", 0.0, 0.8333, 0.43], ["Ga", 1.0, 0.3333, 0.43], ["N", 0.0, 0.5, 0.4165], ["N", 0.1667, 0.8333, 0.4165], ["N", 0.0, 0.0, 0.4165], ["N", 0.1667, 0.3333, 0.4165], ["N", 0.3333, 0.6667, 0.4165], ["N", 0.3333, 0.1667, 0.4165], ["N", 0.5, 0.5, 0.4165], ["N", 0.6667, 0.8333, 0.4165], ["N", 0.5, 0.0, 0.4165], ["N", 0.6667, 0.3333, 0.4165], ["N", 0.8333, 0.6667, 0.4165], ["N", 0.8333, 0.1667, 0.4165], ["Ga", 0.0, 0.5, 0.3749], ["Ga", 0.1667, 0.8333, 0.3749], ["Ga", 0.0, 0.0, 0.3749], ["Ga", 0.1667, 0.3333, 0.3749], ["Ga", 0.3333, 0.6667, 0.3749], ["Ga", 0.3333, 0.1667, 0.3749], ["Ga", 0.5, 0.5, 0.3749], ["Ga", 0.6667, 0.8333, 0.3749], ["Ga", 0.5, 0.0, 0.3749], ["Ga", 0.6667, 0.3333, 0.3749], ["Ga", 0.8333, 0.6667, 0.3749], ["Ga", 0.8333, 0.1667, 0.3749], ["N", 0.1667, 0.6667, 0.3613], ["N", 0.3333, 1.0, 0.3613], ["N", 0.1667, 0.1667, 0.3613], ["N", 0.3333, 0.5, 0.3613], ["N", 0.5, 0.8333, 0.3613], ["N", 0.5, 0.3333, 0.3613], ["N", 0.6667, 0.6667, 0.3613], ["N", 0.8333, 1.0, 0.3613], ["N", 0.6667, 0.1667, 0.3613], ["N", 0.8333, 0.5, 0.3613], ["N", 0.0, 0.8333, 0.3613], ["N", 1.0, 0.3333, 0.3613], ["H", 0.3333, 1.0, 0.3397], ["H", 0.1667, 0.1667, 0.3397], ["H", 0.3333, 0.5, 0.3397], ["H", 0.5, 0.8333, 0.3397], ["H", 0.6667, 0.6667, 0.3397], ["H", 0.6667, 0.1667, 0.3397], ["H", 0.8333, 0.5, 0.3397], ["H", 0.0, 0.8333, 0.3397], ["H", 1.0, 0.3333, 0.3397], ["Ga", 0.0033, 0.4938, 0.9975], ["Ga", 0.1613, 0.8287, 0.9991], ["Ga", 0.9926, 0.9895, 0.9999], ["Ga", 0.163, 0.3239, 0.9991], ["Ga", 0.3361, 0.6736, 0.0005], ["Ga", 0.3383, 0.1662, 0.9978], ["Ga", 0.4958, 0.5035, 0.9986], ["Ga", 0.6702, 0.8379, 0.0104], ["Ga", 0.5053, 0.0024, 0.0079], ["Ga", 0.675, 0.3329, 0.0006], ["Ga", 0.8326, 0.6622, 0.9997], ["Ga", 0.8219, 0.1513, 0.9988], ["N", 0.1656, 0.6648, 0.0131], ["N", 0.3334, 0.9966, 0.0127], ["N", 0.1671, 0.1577, 0.0126], ["N", 0.329, 0.4998, 0.0128], ["N", 0.5018, 0.8347, 0.0164], ["N", 0.5039, 0.3373, 0.0116], ["N", 0.6654, 0.6662, 0.0137], ["N", 0.8376, 0.0009, 0.0165], ["N", 0.6684, 0.1679, 0.016], ["N", 0.8392, 0.4997, 0.0133], ["N", 0.9971, 0.8275, 0.014], ["N", 0.993, 0.3222, 0.0117], ["Ga", 0.1654, 0.6659, 0.0546], ["Ga", 0.3309, 0.9997, 0.0555], ["Ga", 0.1668, 0.1657, 0.0544], ["Ga", 0.3324, 0.4994, 0.0546], ["Ga", 0.498, 0.832, 0.058], ["Ga", 0.5004, 0.3336, 0.0542], ["Ga", 0.6667, 0.6636, 0.0561], ["Ga", 0.837, 0.0033, 0.0572], ["Ga", 0.6691, 0.1689, 0.0568], ["Ga", 0.8353, 0.5003, 0.0548], ["Ga", 0.9996, 0.8327, 0.0551], ["Ga", 0.9994, 0.3325, 0.054], ["N", 0.0, 0.5, 0.0687], ["N", 0.1667, 0.8333, 0.0687], ["N", 0.0, 0.0, 0.0687], ["N", 0.1667, 0.3333, 0.0687], ["N", 0.3333, 0.6667, 0.0687], ["N", 0.3333, 0.1667, 0.0687], ["N", 0.5, 0.5, 0.0687], ["N", 0.6667, 0.8333, 0.0687], ["N", 0.5, 0.0, 0.0687], ["N", 0.6667, 0.3333, 0.0687], ["N", 0.8333, 0.6667, 0.0687], ["N", 0.8333, 0.1667, 0.0687], ["Ga", 0.0, 0.5, 0.1102], ["Ga", 0.1667, 0.8333, 0.1102], ["Ga", 0.0, 0.0, 0.1102], ["Ga", 0.1667, 0.3333, 0.1102], ["Ga", 0.3333, 0.6667, 0.1102], ["Ga", 0.3333, 0.1667, 0.1102], ["Ga", 0.5, 0.5, 0.1102], ["Ga", 0.6667, 0.8333, 0.1102], ["Ga", 0.5, 0.0, 0.1102], ["Ga", 0.6667, 0.3333, 0.1102], ["Ga", 0.8333, 0.6667, 0.1102], ["Ga", 0.8333, 0.1667, 0.1102], ["N", 0.1667, 0.6667, 0.1238], ["N", 0.3333, 1.0, 0.1238], ["N", 0.1667, 0.1667, 0.1238], ["N", 0.3333, 0.5, 0.1238], ["N", 0.5, 0.8333, 0.1238], ["N", 0.5, 0.3333, 0.1238], ["N", 0.6667, 0.6667, 0.1238], ["N", 0.8333, 1.0, 0.1238], ["N", 0.6667, 0.1667, 0.1238], ["N", 0.8333, 0.5, 0.1238], ["N", 0.0, 0.8333, 0.1238], ["N", 1.0, 0.3333, 0.1238], ["Ga", 0.1667, 0.6667, 0.1653], ["Ga", 0.3333, 1.0, 0.1653], ["Ga", 0.1667, 0.1667, 0.1653], ["Ga", 0.3333, 0.5, 0.1653], ["Ga", 0.5, 0.8333, 0.1653], ["Ga", 0.5, 0.3333, 0.1653], ["Ga", 0.6667, 0.6667, 0.1653], ["Ga", 0.8333, 1.0, 0.1653], ["Ga", 0.6667, 0.1667, 0.1653], ["Ga", 0.8333, 0.5, 0.1653], ["Ga", 0.0, 0.8333, 0.1653], ["Ga", 1.0, 0.3333, 0.1653], ["N", 0.0, 0.5, 0.1789], ["N", 0.1667, 0.8333, 0.1789], ["N", 0.0, 0.0, 0.1789], ["N", 0.1667, 0.3333, 0.1789], ["N", 0.3333, 0.6667, 0.1789], ["N", 0.3333, 0.1667, 0.1789], ["N", 0.5, 0.5, 0.1789], ["N", 0.6667, 0.8333, 0.1789], ["N", 0.5, 0.0, 0.1789], ["N", 0.6667, 0.3333, 0.1789], ["N", 0.8333, 0.6667, 0.1789], ["N", 0.8333, 0.1667, 0.1789], ["Ga", 0.0, 0.5, 0.2204], ["Ga", 0.1667, 0.8333, 0.2204], ["Ga", 0.0, 0.0, 0.2204], ["Ga", 0.1667, 0.3333, 0.2204], ["Ga", 0.3333, 0.6667, 0.2204], ["Ga", 0.3333, 0.1667, 0.2204], ["Ga", 0.5, 0.5, 0.2204], ["Ga", 0.6667, 0.8333, 0.2204], ["Ga", 0.5, 0.0, 0.2204], ["Ga", 0.6667, 0.3333, 0.2204], ["Ga", 0.8333, 0.6667, 0.2204], ["Ga", 0.8333, 0.1667, 0.2204], ["N", 0.1667, 0.6667, 0.234], ["N", 0.3333, 1.0, 0.234], ["N", 0.1667, 0.1667, 0.234], ["N", 0.3333, 0.5, 0.234], ["N", 0.5, 0.8333, 0.234], ["N", 0.5, 0.3333, 0.234], ["N", 0.6667, 0.6667, 0.234], ["N", 0.8333, 1.0, 0.234], ["N", 0.6667, 0.1667, 0.234], ["N", 0.8333, 0.5, 0.234], ["N", 0.0, 0.8333, 0.234], ["N", 1.0, 0.3333, 0.234], ["H", 0.3333, 1.0, 0.2557], ["H", 0.1667, 0.1667, 0.2557], ["H", 0.3333, 0.5, 0.2557], ["H", 0.5, 0.8333, 0.2557], ["H", 0.6667, 0.6667, 0.2557], ["H", 0.6667, 0.1667, 0.2557], ["H", 0.8333, 0.5, 0.2557], ["H", 0.0, 0.8333, 0.2557], ["H", 1.0, 0.3333, 0.2557], ["O", 0.6589, 0.1105, 0.7559], ["O", 0.0287, 0.4995, 0.9584], ["O", 0.2098, 0.7009, 0.9131], ["O", 0.7058, 0.6991, 0.8584], ["La", 0.8382, 0.5358, 0.6652], ["La", 0.6711, 0.9312, 0.8674], ["O", 0.1516, 0.8375, 0.9601], ["La", 0.0196, 0.5893, 0.7936], ["O", 0.1709, 0.7419, 0.8293], ["O", 0.7709, 0.7625, 0.7565], ["O", 0.2286, 0.2569, 0.7904], ["La", 0.4722, 0.6426, 0.6656], ["O", 0.9858, 0.1783, 0.9102], ["O", 0.8045, 0.6446, 0.961], ["O", 0.6905, 0.5861, 0.9077], ["O", 0.2125, 0.3234, 0.635], ["O", 0.0996, 0.4126, 0.8779], ["O", 0.235, 0.5483, 0.7897], ["La", 0.4771, 0.2836, 0.7992], ["O", 0.6606, 0.3352, 0.6363], ["La", 0.764, 0.326, 0.7294], ["La", 0.1218, 0.0166, 0.7841], ["O", 0.3515, 0.5432, 0.8452], ["O", 0.1006, 0.2259, 0.6977], ["Si", 0.3869, 0.6082, 0.7741], ["O", 0.445, 0.001, 0.6344], ["La", 0.4015, 0.0905, 0.7271], ["O", 0.668, 0.3101, 0.9015], ["O", 0.9504, 0.3735, 0.8178], ["O", 0.7973, 0.5304, 0.81], ["La", 0.3676, 0.9137, 0.9345], ["O", 0.4991, 0.5663, 0.7861], ["O", 0.8608, 0.3614, 0.6828], ["La", 0.2622, 0.6743, 0.8664], ["O", 0.6988, 0.315, 0.9623], ["O", 0.8632, 0.1651, 0.6364], ["O", 0.2567, 0.0978, 0.684], ["O", 0.9269, 0.1079, 0.767], ["O", 0.4521, 0.444, 0.6907], ["La", 0.5642, 0.3696, 0.9378], ["La", 0.1127, 0.3018, 0.748], ["La", 0.4288, 0.2956, 0.6581], ["O", 0.5728, 0.1505, 0.815], ["O", 0.7754, 0.5411, 0.7141], ["La", 0.7835, 0.2022, 0.9265], ["O", 0.1045, 0.1803, 0.8603], ["O", 0.7309, 0.0601, 0.9659], ["O", 0.9887, 0.9507, 0.6966], ["O", 0.5042, 0.5355, 0.9596], ["O", 0.5324, 0.5152, 0.6339], ["O", 0.0038, 0.4458, 0.7472], ["La", 0.8272, 0.9471, 0.6643], ["O", 0.6364, 0.8413, 0.6353], ["O", 0.4773, 0.6668, 0.905], ["La", 0.7381, 0.7272, 0.8063], ["O", 0.2383, 0.586, 0.686], ["Si", 0.8009, 0.6998, 0.8847], ["La", 0.6998, 0.9348, 0.738], ["O", 0.4481, 0.7756, 0.7677], ["La", 0.9441, 0.7646, 0.7265], ["La", 0.7741, 0.1406, 0.8021], ["O", 0.3591, 0.1614, 0.9587], ["La", 0.1573, 0.3614, 0.8245], ["La", 0.4771, 0.4951, 0.8743], ["La", 0.6916, 0.76, 0.941], ["La", 0.0714, 0.3803, 0.6631], ["O", 0.1061, 0.7744, 0.7595], ["O", 0.4504, 0.8916, 0.8538], ["La", 0.3934, 0.9162, 0.8048], ["O", 0.5554, 0.3294, 0.7518], ["O", 0.903, 0.8324, 0.6252], ["La", 0.1077, 0.9384, 0.8587], ["O", 0.2918, 0.0561, 0.8316], ["O", 0.3471, 0.0563, 0.7754], ["O", 0.7408, 0.1607, 0.8587], ["O", 0.3217, 0.6727, 0.6331], ["O", 0.2622, 0.3304, 0.9033], ["O", 0.1754, 0.1006, 0.7352], ["O", 0.6914, 0.9166, 0.8188], ["La", 0.2743, 0.5286, 0.9363], ["O", 0.9219, 0.6609, 0.8779], ["La", 0.1361, 0.1039, 0.9364], ["La", 0.2214, 0.671, 0.7282], ["Si", 0.1317, 0.0977, 0.7018], ["La", 0.99, 0.6509, 0.9328], ["La", 0.6554, 0.137, 0.662], ["O", 0.7517, 0.0601, 0.697], ["La", 0.4922, 0.1205, 0.8684], ["O", 0.0148, 0.5439, 0.6354], ["O", 0.8674, 0.8499, 0.901], ["O", 0.9444, 0.959, 0.9623], ["Si", 0.1067, 0.2741, 0.8874], ["O", 0.3649, 0.8812, 0.7034], ["O", 0.2787, 0.0107, 0.8986], ["La", 0.792, 0.4059, 0.852], ["O", 0.1766, 0.3102, 0.9609], ["O", 0.5639, 0.2291, 0.6935], ["O", 0.3411, 0.5327, 0.7423], ["O", 0.5522, 0.3541, 0.8495], ["La", 0.2439, 0.7967, 0.6605], ["O", 0.051, 0.7014, 0.6906], ["O", 0.5816, 0.0119, 0.909], ["La", 0.5699, 0.5323, 0.7325], ["O", 0.971, 0.8818, 0.8187], ["O", 0.6629, 0.7647, 0.6978], ["O", 0.3791, 0.7321, 0.9635]]}, "structure_after_r2scan": {"lattice_angstrom": [[9.567, 5.524, 0.0], [-9.567, 5.524, 0.0], [0.0, 0.0, 47.126]], "sites_fractional": [["Ga", 0.0023, 0.5074, 0.5973], ["Ga", 0.1696, 0.8322, 0.5851], ["Ga", 0.9865, 0.9782, 0.5951], ["Ga", 0.1758, 0.3339, 0.5974], ["Ga", 0.3364, 0.6685, 0.5958], ["Ga", 0.3301, 0.1662, 0.5875], ["Ga", 0.5051, 0.5071, 0.5965], ["Ga", 0.6614, 0.8362, 0.5974], ["Ga", 0.4965, 0.9994, 0.5976], ["Ga", 0.6695, 0.3369, 0.5976], ["Ga", 0.839, 0.6883, 0.5953], ["Ga", 0.8421, 0.1689, 0.5973], ["N", 0.1688, 0.6656, 0.5805], ["N", 0.3352, 0.0023, 0.5798], ["N", 0.1566, 0.1558, 0.5825], ["N", 0.3373, 0.5015, 0.5817], ["N", 0.4983, 0.8378, 0.5815], ["N", 0.4998, 0.3338, 0.5823], ["N", 0.668, 0.6737, 0.5816], ["N", 0.8327, 0.9993, 0.5821], ["N", 0.6701, 0.1684, 0.5838], ["N", 0.8335, 0.5099, 0.5838], ["N", 0.0068, 0.833, 0.5772], ["N", 0.0072, 0.3398, 0.5835], ["Ga", 0.1669, 0.6631, 0.5392], ["Ga", 0.3361, 0.0008, 0.5381], ["Ga", 0.1625, 0.1654, 0.5401], ["Ga", 0.3341, 0.5003, 0.5409], ["Ga", 0.5003, 0.834, 0.5408], ["Ga", 0.503, 0.3364, 0.5401], ["Ga", 0.6666, 0.6683, 0.5407], ["Ga", 0.8318, 0.9997, 0.5409], ["Ga", 0.6677, 0.1667, 0.5419], ["Ga", 0.8337, 0.502, 0.5416], ["Ga", 0.9986, 0.8332, 0.5374], ["Ga", 0.0008, 0.334, 0.5417], ["N", 0.0, 0.5, 0.5267], ["N", 0.1667, 0.8333, 0.5267], ["N", 0.0, 0.0, 0.5267], ["N", 0.1667, 0.3333, 0.5267], ["N", 0.3333, 0.6667, 0.5267], ["N", 0.3333, 0.1667, 0.5267], ["N", 0.5, 0.5, 0.5267], ["N", 0.6667, 0.8333, 0.5267], ["N", 0.5, 0.0, 0.5267], ["N", 0.6667, 0.3333, 0.5267], ["N", 0.8333, 0.6667, 0.5267], ["N", 0.8333, 0.1667, 0.5267], ["Ga", 0.0, 0.5, 0.4851], ["Ga", 0.1667, 0.8333, 0.4851], ["Ga", 0.0, 0.0, 0.4851], ["Ga", 0.1667, 0.3333, 0.4851], ["Ga", 0.3333, 0.6667, 0.4851], ["Ga", 0.3333, 0.1667, 0.4851], ["Ga", 0.5, 0.5, 0.4851], ["Ga", 0.6667, 0.8333, 0.4851], ["Ga", 0.5, 0.0, 0.4851], ["Ga", 0.6667, 0.3333, 0.4851], ["Ga", 0.8333, 0.6667, 0.4851], ["Ga", 0.8333, 0.1667, 0.4851], ["N", 0.1667, 0.6667, 0.4716], ["N", 0.3333, 1.0, 0.4716], ["N", 0.1667, 0.1667, 0.4716], ["N", 0.3333, 0.5, 0.4716], ["N", 0.5, 0.8333, 0.4716], ["N", 0.5, 0.3333, 0.4716], ["N", 0.6667, 0.6667, 0.4716], ["N", 0.8333, 1.0, 0.4716], ["N", 0.6667, 0.1667, 0.4716], ["N", 0.8333, 0.5, 0.4716], ["N", 0.0, 0.8333, 0.4716], ["N", 1.0, 0.3333, 0.4716], ["Ga", 0.1667, 0.6667, 0.43], ["Ga", 0.3333, 1.0, 0.43], ["Ga", 0.1667, 0.1667, 0.43], ["Ga", 0.3333, 0.5, 0.43], ["Ga", 0.5, 0.8333, 0.43], ["Ga", 0.5, 0.3333, 0.43], ["Ga", 0.6667, 0.6667, 0.43], ["Ga", 0.8333, 1.0, 0.43], ["Ga", 0.6667, 0.1667, 0.43], ["Ga", 0.8333, 0.5, 0.43], ["Ga", 0.0, 0.8333, 0.43], ["Ga", 1.0, 0.3333, 0.43], ["N", 0.0, 0.5, 0.4165], ["N", 0.1667, 0.8333, 0.4165], ["N", 0.0, 0.0, 0.4165], ["N", 0.1667, 0.3333, 0.4165], ["N", 0.3333, 0.6667, 0.4165], ["N", 0.3333, 0.1667, 0.4165], ["N", 0.5, 0.5, 0.4165], ["N", 0.6667, 0.8333, 0.4165], ["N", 0.5, 0.0, 0.4165], ["N", 0.6667, 0.3333, 0.4165], ["N", 0.8333, 0.6667, 0.4165], ["N", 0.8333, 0.1667, 0.4165], ["Ga", 0.0, 0.5, 0.3749], ["Ga", 0.1667, 0.8333, 0.3749], ["Ga", 0.0, 0.0, 0.3749], ["Ga", 0.1667, 0.3333, 0.3749], ["Ga", 0.3333, 0.6667, 0.3749], ["Ga", 0.3333, 0.1667, 0.3749], ["Ga", 0.5, 0.5, 0.3749], ["Ga", 0.6667, 0.8333, 0.3749], ["Ga", 0.5, 0.0, 0.3749], ["Ga", 0.6667, 0.3333, 0.3749], ["Ga", 0.8333, 0.6667, 0.3749], ["Ga", 0.8333, 0.1667, 0.3749], ["N", 0.1667, 0.6667, 0.3613], ["N", 0.3333, 1.0, 0.3613], ["N", 0.1667, 0.1667, 0.3613], ["N", 0.3333, 0.5, 0.3613], ["N", 0.5, 0.8333, 0.3613], ["N", 0.5, 0.3333, 0.3613], ["N", 0.6667, 0.6667, 0.3613], ["N", 0.8333, 1.0, 0.3613], ["N", 0.6667, 0.1667, 0.3613], ["N", 0.8333, 0.5, 0.3613], ["N", 0.0, 0.8333, 0.3613], ["N", 1.0, 0.3333, 0.3613], ["H", 0.3333, 1.0, 0.3397], ["H", 0.1667, 0.1667, 0.3397], ["H", 0.3333, 0.5, 0.3397], ["H", 0.5, 0.8333, 0.3397], ["H", 0.6667, 0.6667, 0.3397], ["H", 0.6667, 0.1667, 0.3397], ["H", 0.8333, 0.5, 0.3397], ["H", 0.0, 0.8333, 0.3397], ["H", 1.0, 0.3333, 0.3397], ["Ga", 0.0011, 0.4952, 0.998], ["Ga", 0.1639, 0.8306, 0.999], ["Ga", 0.9949, 0.9917, 0.9997], ["Ga", 0.1614, 0.3212, 0.9992], ["Ga", 0.3358, 0.6721, 0.9995], ["Ga", 0.3382, 0.1638, 0.9973], ["Ga", 0.4934, 0.5054, 0.9989], ["Ga", 0.6701, 0.8443, 0.0064], ["Ga", 0.5224, 0.0025, 0.0015], ["Ga", 0.677, 0.3323, 0.002], ["Ga", 0.8289, 0.6614, 0.999], ["Ga", 0.8169, 0.1514, 0.0019], ["N", 0.1661, 0.6649, 0.0129], ["N", 0.3425, 0.9971, 0.011], ["N", 0.1692, 0.1581, 0.013], ["N", 0.3252, 0.4975, 0.0131], ["N", 0.4985, 0.8298, 0.0163], ["N", 0.5045, 0.3387, 0.0109], ["N", 0.6646, 0.6703, 0.0129], ["N", 0.8391, 0.0017, 0.0165], ["N", 0.6673, 0.1697, 0.0179], ["N", 0.8393, 0.5014, 0.014], ["N", 0.9968, 0.8272, 0.0136], ["N", 0.9924, 0.323, 0.0119], ["Ga", 0.1662, 0.6663, 0.0542], ["Ga", 0.3347, 0.9997, 0.0537], ["Ga", 0.1673, 0.1655, 0.0543], ["Ga", 0.3319, 0.4998, 0.0544], ["Ga", 0.4983, 0.8326, 0.0568], ["Ga", 0.5002, 0.3337, 0.0537], ["Ga", 0.6667, 0.6659, 0.055], ["Ga", 0.8357, 0.0015, 0.0569], ["Ga", 0.6667, 0.1672, 0.0574], ["Ga", 0.8353, 0.5008, 0.0549], ["Ga", 0.9996, 0.8325, 0.0546], ["Ga", 0.9991, 0.3324, 0.0541], ["N", 0.0, 0.5, 0.0687], ["N", 0.1667, 0.8333, 0.0687], ["N", 0.0, 0.0, 0.0687], ["N", 0.1667, 0.3333, 0.0687], ["N", 0.3333, 0.6667, 0.0687], ["N", 0.3333, 0.1667, 0.0687], ["N", 0.5, 0.5, 0.0687], ["N", 0.6667, 0.8333, 0.0687], ["N", 0.5, 0.0, 0.0687], ["N", 0.6667, 0.3333, 0.0687], ["N", 0.8333, 0.6667, 0.0687], ["N", 0.8333, 0.1667, 0.0687], ["Ga", 0.0, 0.5, 0.1102], ["Ga", 0.1667, 0.8333, 0.1102], ["Ga", 0.0, 0.0, 0.1102], ["Ga", 0.1667, 0.3333, 0.1102], ["Ga", 0.3333, 0.6667, 0.1102], ["Ga", 0.3333, 0.1667, 0.1102], ["Ga", 0.5, 0.5, 0.1102], ["Ga", 0.6667, 0.8333, 0.1102], ["Ga", 0.5, 0.0, 0.1102], ["Ga", 0.6667, 0.3333, 0.1102], ["Ga", 0.8333, 0.6667, 0.1102], ["Ga", 0.8333, 0.1667, 0.1102], ["N", 0.1667, 0.6667, 0.1238], ["N", 0.3333, 1.0, 0.1238], ["N", 0.1667, 0.1667, 0.1238], ["N", 0.3333, 0.5, 0.1238], ["N", 0.5, 0.8333, 0.1238], ["N", 0.5, 0.3333, 0.1238], ["N", 0.6667, 0.6667, 0.1238], ["N", 0.8333, 1.0, 0.1238], ["N", 0.6667, 0.1667, 0.1238], ["N", 0.8333, 0.5, 0.1238], ["N", 0.0, 0.8333, 0.1238], ["N", 1.0, 0.3333, 0.1238], ["Ga", 0.1667, 0.6667, 0.1653], ["Ga", 0.3333, 1.0, 0.1653], ["Ga", 0.1667, 0.1667, 0.1653], ["Ga", 0.3333, 0.5, 0.1653], ["Ga", 0.5, 0.8333, 0.1653], ["Ga", 0.5, 0.3333, 0.1653], ["Ga", 0.6667, 0.6667, 0.1653], ["Ga", 0.8333, 1.0, 0.1653], ["Ga", 0.6667, 0.1667, 0.1653], ["Ga", 0.8333, 0.5, 0.1653], ["Ga", 0.0, 0.8333, 0.1653], ["Ga", 1.0, 0.3333, 0.1653], ["N", 0.0, 0.5, 0.1789], ["N", 0.1667, 0.8333, 0.1789], ["N", 0.0, 0.0, 0.1789], ["N", 0.1667, 0.3333, 0.1789], ["N", 0.3333, 0.6667, 0.1789], ["N", 0.3333, 0.1667, 0.1789], ["N", 0.5, 0.5, 0.1789], ["N", 0.6667, 0.8333, 0.1789], ["N", 0.5, 0.0, 0.1789], ["N", 0.6667, 0.3333, 0.1789], ["N", 0.8333, 0.6667, 0.1789], ["N", 0.8333, 0.1667, 0.1789], ["Ga", 0.0, 0.5, 0.2204], ["Ga", 0.1667, 0.8333, 0.2204], ["Ga", 0.0, 0.0, 0.2204], ["Ga", 0.1667, 0.3333, 0.2204], ["Ga", 0.3333, 0.6667, 0.2204], ["Ga", 0.3333, 0.1667, 0.2204], ["Ga", 0.5, 0.5, 0.2204], ["Ga", 0.6667, 0.8333, 0.2204], ["Ga", 0.5, 0.0, 0.2204], ["Ga", 0.6667, 0.3333, 0.2204], ["Ga", 0.8333, 0.6667, 0.2204], ["Ga", 0.8333, 0.1667, 0.2204], ["N", 0.1667, 0.6667, 0.234], ["N", 0.3333, 1.0, 0.234], ["N", 0.1667, 0.1667, 0.234], ["N", 0.3333, 0.5, 0.234], ["N", 0.5, 0.8333, 0.234], ["N", 0.5, 0.3333, 0.234], ["N", 0.6667, 0.6667, 0.234], ["N", 0.8333, 1.0, 0.234], ["N", 0.6667, 0.1667, 0.234], ["N", 0.8333, 0.5, 0.234], ["N", 0.0, 0.8333, 0.234], ["N", 1.0, 0.3333, 0.234], ["H", 0.3333, 1.0, 0.2557], ["H", 0.1667, 0.1667, 0.2557], ["H", 0.3333, 0.5, 0.2557], ["H", 0.5, 0.8333, 0.2557], ["H", 0.6667, 0.6667, 0.2557], ["H", 0.6667, 0.1667, 0.2557], ["H", 0.8333, 0.5, 0.2557], ["H", 0.0, 0.8333, 0.2557], ["H", 1.0, 0.3333, 0.2557], ["O", 0.6461, 0.1038, 0.7537], ["O", 0.0214, 0.4997, 0.959], ["O", 0.1942, 0.6984, 0.9117], ["O", 0.6734, 0.6689, 0.8571], ["La", 0.8435, 0.5359, 0.6664], ["La", 0.6981, 0.9448, 0.8667], ["O", 0.1463, 0.8342, 0.9601], ["La", 0.0096, 0.5954, 0.7963], ["O", 0.157, 0.727, 0.8344], ["O", 0.7649, 0.7522, 0.7559], ["O", 0.2229, 0.2476, 0.7872], ["La", 0.4732, 0.6431, 0.6666], ["O", 0.9483, 0.1625, 0.909], ["O", 0.7892, 0.6181, 0.9613], ["O", 0.6566, 0.5696, 0.9081], ["O", 0.2165, 0.3221, 0.6342], ["O", 0.0684, 0.4156, 0.8832], ["O", 0.2501, 0.5829, 0.7932], ["La", 0.4792, 0.2745, 0.7989], ["O", 0.6632, 0.3372, 0.6362], ["La", 0.7701, 0.3241, 0.7295], ["La", 0.1232, 0.0042, 0.7844], ["O", 0.3295, 0.5013, 0.8465], ["O", 0.1035, 0.2038, 0.694], ["Si", 0.3865, 0.6083, 0.7747], ["O", 0.4445, 0.0058, 0.6341], ["La", 0.4104, 0.0799, 0.7277], ["O", 0.6203, 0.2676, 0.9061], ["O", 0.9394, 0.3701, 0.8175], ["O", 0.7788, 0.5111, 0.81], ["La", 0.3505, 0.9048, 0.933], ["O", 0.4942, 0.5607, 0.7869], ["O", 0.8659, 0.3599, 0.6824], ["La", 0.2757, 0.6609, 0.8678], ["O", 0.6977, 0.2965, 0.9645], ["O", 0.8663, 0.1662, 0.6357], ["O", 0.2693, 0.0859, 0.6824], ["O", 0.9159, 0.1021, 0.7644], ["O", 0.4549, 0.4467, 0.6915], ["La", 0.5692, 0.3753, 0.9428], ["La", 0.1102, 0.2813, 0.7441], ["La", 0.4356, 0.2974, 0.6595], ["O", 0.5677, 0.1321, 0.8147], ["O", 0.7781, 0.5403, 0.7144], ["La", 0.7506, 0.1743, 0.927], ["O", 0.0475, 0.1828, 0.8561], ["O", 0.6677, 0.0159, 0.9745], ["O", 0.9989, 0.9295, 0.6891], ["O", 0.4828, 0.5261, 0.9601], ["O", 0.5357, 0.5186, 0.6343], ["O", 0.009, 0.43, 0.7466], ["La", 0.8282, 0.9487, 0.6647], ["O", 0.6361, 0.8456, 0.6353], ["O", 0.4323, 0.6311, 0.904], ["La", 0.7286, 0.7156, 0.8066], ["O", 0.2391, 0.5754, 0.6865], ["Si", 0.7656, 0.6835, 0.8851], ["La", 0.6911, 0.9273, 0.7374], ["O", 0.4611, 0.7748, 0.7654], ["La", 0.9456, 0.7681, 0.7266], ["La", 0.7736, 0.1401, 0.7991], ["O", 0.3499, 0.1616, 0.9581], ["La", 0.1467, 0.3521, 0.8203], ["La", 0.4497, 0.4507, 0.876], ["La", 0.6117, 0.7448, 0.9362], ["La", 0.0745, 0.3775, 0.663], ["O", 0.1028, 0.7635, 0.7592], ["O", 0.4566, 0.8824, 0.8534], ["La", 0.3901, 0.9002, 0.8049], ["O", 0.5566, 0.3249, 0.7517], ["O", 0.9009, 0.8342, 0.6247], ["La", 0.0976, 0.8825, 0.8572], ["O", 0.2787, 0.0349, 0.8303], ["O", 0.3471, 0.0446, 0.7749], ["O", 0.7288, 0.1655, 0.8647], ["O", 0.3229, 0.674, 0.6334], ["O", 0.219, 0.3052, 0.9006], ["O", 0.1575, 0.0625, 0.7325], ["O", 0.7131, 0.9253, 0.8178], ["La", 0.2266, 0.5035, 0.9352], ["O", 0.8918, 0.6487, 0.8802], ["La", 0.1282, 0.1025, 0.9343], ["La", 0.2117, 0.6558, 0.7294], ["Si", 0.1349, 0.0756, 0.6984], ["La", 0.9758, 0.65, 0.9333], ["La", 0.6586, 0.1377, 0.6621], ["O", 0.758, 0.0645, 0.697], ["La", 0.4777, 0.1061, 0.8671], ["O", 0.0163, 0.5429, 0.6352], ["O", 0.8183, 0.8379, 0.8983], ["O", 0.949, 0.9715, 0.9625], ["Si", 0.0644, 0.2656, 0.8858], ["O", 0.376, 0.8739, 0.7031], ["O", 0.2621, 0.9941, 0.8974], ["La", 0.7904, 0.4002, 0.853], ["O", 0.1584, 0.3009, 0.961], ["O", 0.5694, 0.2302, 0.6933], ["O", 0.3273, 0.5186, 0.7448], ["O", 0.5423, 0.3328, 0.8493], ["La", 0.2489, 0.7998, 0.6625], ["O", 0.0564, 0.6942, 0.6923], ["O", 0.5871, 0.9529, 0.9142], ["La", 0.5717, 0.5285, 0.7341], ["O", 0.9713, 0.8351, 0.8147], ["O", 0.6685, 0.7683, 0.6971], ["O", 0.3743, 0.7191, 0.9615]]}, "definitions": "The barrier for holes is the channel's valence edge less the insulator's, and that for electrons is the insulator's conduction edge less the channel's. By our own rule, the glass's valence edge passes over one filled level for every 20 anions, which in oxides usually puts it 0.2 to 0.7 eV under the highest, and with nitrogen can put it further. Its conduction edge passes over up to as many empty levels that are spread over fewer than ten atoms.", "run_times": ["r²SCAN and HSE06 on the channel's crystal (4 atoms): 11 s on 16 vCPUs (Intel Xeon).", "melt, quench and vibrations of the glass with PET-MAD, 6 runs (97 atoms): 786 to 857 s each on 4 vCPUs (Intel Xeon).", "r²SCAN relaxation of the glass in the DFT code, 6 runs (97 atoms): 129 to 767 s each on 16 vCPUs (AMD EPYC, Intel Xeon).", "levels of the glass in the DFT code, once with HSE06 and twice with dielectric-dependent PBE0, 6 runs (97 atoms): 252 to 488 s each on 16 vCPUs (AMD EPYC, Intel Xeon).", "melt and quench of the insulator on the channel with PET-MAD, 10 runs (274 atoms): 619 to 1,466 s each on 16 vCPUs (AMD EPYC, Intel Xeon).", "r²SCAN relaxation of the stack in the DFT code, 10 runs (364 atoms): 584 to 950 s each on 16 vCPUs (AMD EPYC, Intel Xeon)."]}